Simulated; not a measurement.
{"title": "Selective deposition: H₂ [hydrogen] on what RuO₄ [ruthenium tetroxide] leaves on amorphous Si₃N₄ with 4.3 NH₂ and 4.3 NH per nm²", "notation": "A star marks what is bound to the surface. ·H marks a molecule or ligand that has taken up a hydrogen. ·H₂ marks one that has taken up two. μ-O is an oxo ligand that also binds the face. Where an atom is called the face's, it may be the fragment's.", "series": [{"series": "Selective deposition: H₂ [hydrogen] on what RuO₄ [ruthenium tetroxide] leaves on each surface", "what_changes": "the surface"}, {"series": "Selective deposition: H₂ [hydrogen] on what each precursor leaves on amorphous Si₃N₄ with 4.3 NH₂ and 4.3 NH per nm²", "what_changes": "the precursor"}, {"series": "Selective deposition: each co-reactant on what RuO₄ [ruthenium tetroxide] leaves on amorphous Si₃N₄ with 4.3 NH₂ and 4.3 NH per nm²", "what_changes": "the co-reactant"}], "method": {"slab": "The slab was cut from a glass that learned NEP potentials quenched from the melt, and that r²SCAN+rVV10 relaxed to zero stress. Its lower part is held, and the cut bonds there are capped with H. The learned PET-MAD-S 1.6 annealed both the glass and the slab's top, and r²SCAN+rVV10 then chose among several forms. It carries the product of the fastest first reaction that was found, RuO₄ → RuO₄*, with new covalent bonds. For this record DFT relaxed all but the 39 held atoms of the slab's 110 (RuSi₃₁N₄₆H₂₈O₄), in a periodic cell of 10.73 by 10.87 Å at 87° (1.16 nm²) that is 25 Å high.", "dft": "Plane-wave PAW DFT, with a cutoff of 540 eV (around which the plane waves fade out), the Γ point alone, Gaussian smearing of 0.01 eV and a dipole correction. Each gas is one molecule in a box, at the same cutoff. Structures were converged on r²SCAN+rVV10's own forces, to 0.03 eV/Å unless a doubt says otherwise, by our optimiser, in which a learned potential only chooses the next point. Each energy is then a single point with a search for lower electronic states, magnetic ones included. The values in HSE06-D3(BJ), optB88-vdW and rev-vdW-DF2 are such single points on r²SCAN+rVV10's structures, and not those methods' own minima or saddles. ωB97M-V was run only where r²SCAN+rVV10 gives the slab a gap of over 1.2 eV in all the states concerned.", "search_for_poses": "The bound state is the lowest unreacted one that the searches for reactions met, so only places near the reacting sites were tried.", "search_for_reactions": "The sorts of reaction were chosen by rule, from the molecule's groups and the face's sites. Each was searched with the potential PET-MAD (PET-MAD-S 1.6, learned from r²SCAN without spin), with D3(BJ) added, from many docked starts at a few sites of each kind, by climbing from half-made bonds and by driving them. A second search with a learned potential proposed further paths. DFT followed the likeliest paths of the likeliest sorts, going by their tops and by how firmly their products are held. A product is its own path's, and a lower one may lie at another site. A saddle has a negative curvature in DFT, and was followed down on both sides. No barrier was searched for between the gas, the bound state and a path's own start. A lower path, or another reaction altogether, may exist.", "warnings": "The optimiser's points go through the program's interface for dynamics, which can warn of a trajectory's energy whenever the search jumps to an unrelated structure. A real change of electronic state at a given structure shows against its single point, and is then listed as a doubt.", "states": "All of these are r²SCAN+rVV10's, unless a key names another method. An atom's number is its place in the cell, and a bonded neighbour is any atom within about 1.3 times the sum of the covalent radii, which at a saddle can be a mere contact. Energies count from the surface before the step, with any arriving gas far away. An imaginary wavenumber is from DFT's curvature along a direction that the optimiser's model gave, so its size is a lower limit. Atoms' moments are Hirshfeld's. A slab's gap and edges are those of the whole thin slab at its k-points, surface states and underside included, so they aren't the material's own. Where a molecule has no bound empty level, its LUMO is a state of its box. The dipole is the whole cell's, and is positive where its positive end is on top. Lists of vibrations hold the other atoms still, and so can give a smaller imaginary one. Positions are those of the molecule and the atoms that hold it, with the vacuum along +z."}, "known_errors": ["This method's transition states missed our check against measurements: r²SCAN+rVV10 put 18 of 19, mostly of small molecules on silicon and metals, lower against the gas than experiments do, and was off by 0.38 eV on average (76% of their mean size, or 3.7 decades in a rate at 250 °C), and rev-vdW-DF2 by 0.30 eV (59%). A second check judged r²SCAN+rVV10's mean errors by pass marks that we fixed beforehand. Its measurements are mostly of small molecules, and its desorptions mostly of weakly bound ones, near 200 K. The 55 free-energy barriers to desorption from metals were 22% off, mostly too high, which passes, but is no better than guessing one value for all (rev-vdW-DF2 was 30% off, mostly too low, and misses). Without Au and Ag r²SCAN+rVV10's error is 32%, which would miss. The 31 on bare oxides and graphite were 18% off, which passes (rev-vdW-DF2 was 29% off, and misses). The 20 prefactors of desorption were 1.5 decades off, mostly too high, which only just passes, but is no better than guessing one value for all. The 16 free-energy barriers to a first reaction on metals were 26% off, mostly too low, which misses (rev-vdW-DF2 was 26% off, mostly too low, and misses). The 14 free-energy barriers to a layer's decomposition on metals were 51% off, mostly too high, which misses, and is no better than guessing one value for all (rev-vdW-DF2 was 50% off, and misses). The worst was four times too high, in a perfect layer that left its fragments no free site, and 3 more layers gave no value. The 10 chances that a precursor reacts at a collision were 4.2 decades off, too high in 8, which misses, and is no better than guessing one value for all (rev-vdW-DF2 was 4.0 decades off, too high in 8, and misses). About half of those references are our estimates from the dose that saturates a face, whereas the calculation is for its best site. The 12 chances that H₂ or CH₄ reacts at a collision with a metal were 1.6 decades off, too high in 12, which passes (rev-vdW-DF2 was 1.0 decades off, too high in 10, and passes). The 43 full layers' densities were 27% off, which misses. On metals the outcome was right for 42 of 43 molecules that react on heating, and 18 of 27 that leave whole, which misses. Another 5 of its slowest cases hadn't ended. No rate was checked for a precursor of Mo, Ru or Hf, on a native oxide, or for any precursor on a layer.", "In r²SCAN+rVV10, 39 bound states moved by 0.02 eV on average (1% of the binding), and by 0.2 eV at most. The tops of 34 fastest reactions moved by 0.11 eV (11% of the barrier): four were lower by 0.1 to 0.5 eV, and three were higher, the worst by 0.8 and 1.2 eV. Once a slower reaction's top fell by 0.5 eV, which made it the fastest. Both searches share their potentials and their rules for sites, so they can miss the same path.", "Outside the rates, energies are electronic ones, extrapolated to no smearing, with no zero-point, thermal or entropy terms and no spin–orbit coupling. They hold for this slab and coverage, and the slab's size wasn't varied for this case.", "The face is one ideal slab, without steps, defects or impurities other than any that its description names, and it carries one such molecule in each cell.", "These are calculated steps on ideal slabs, and no forecast of whether or where a film grows, even where the methods agree. A rule that we built on such steps called 22 of 50 published cases of selective deposition rightly (44%), where always saying “no selectivity” gets 25.", "The Si₃N₄ slab isn't in its lowest form. The values here count from the slab as it was prepared, unless they say otherwise."], "binding": {"value": {"quantity": "adsorption energy, which is negative where it binds. With its sign turned it's the barrier to desorption, if none lies in the way of adsorption", "eV": {"r²SCAN+rVV10": -0.09, "HSE06-D3(BJ)": -0.1, "optB88-vdW": -0.11, "rev-vdW-DF2": -0.08}, "agreement": "The slab's 4 methods with dispersion agree on the sign, and span 0.03 eV, about a value near zero."}, "held_by": "no bond or hydrogen bond, going by distances", "shortest_distances_Å": {"its H to the face's O": 2.57}, "states": {"the surface alone": {"bonded_neighbours_Å": {"H98": "N97 1.01", "O109": "N55 1.42, Ru106 1.92"}, "bader_charges_e": {"H98": 0.39, "O109": -0.61}, "moments_muB": {"cell": -2.0, "Ru106": -1.03, "O107": -0.62, "O108": -0.21}, "gap_eV": {"r²SCAN+rVV10": 1.38, "HSE06-D3(BJ)": 2.39}, "band_edges_from_the_vacuum_eV": {"r²SCAN+rVV10": {"highest_filled": -5.79, "lowest_empty": -4.41}, "HSE06-D3(BJ)": {"highest_filled": -6.49, "lowest_empty": -4.1}}, "dipole_e_Å": -0.32}, "the free molecule": {"bonded_neighbours_Å": {"H111": "H112 0.74", "H112": "H111 0.74"}, "bader_charges_e": {"H111": 0.0, "H112": 0.0}, "homo_lumo_gap_eV": {"r²SCAN+rVV10": 10.91, "HSE06-D3(BJ)": 11.49}}, "the bound molecule": {"bonded_neighbours_Å": {"H98": "N97 1.01", "O109": "N55 1.41, Ru106 1.92", "H111": "H112 0.75", "H112": "H111 0.75"}, "bader_charges_e": {"H98": 0.39, "O109": -0.62, "H111": -0.02, "H112": 0.02, "sum over the atoms from the gas": 0.0}, "moments_muB": {"cell": -2.0, "Ru106": -1.03, "O107": -0.62, "O108": -0.21}, "gap_eV": {"r²SCAN+rVV10": 1.37, "HSE06-D3(BJ)": 2.38}, "dipole_e_Å": -0.33}}, "vibrations": {"method": "r²SCAN+rVV10, harmonic, with imaginary wavenumbers written as negative", "moving_atoms": "H2", "zero_point_energy_less_the_reactants_eV": 0.05, "wavenumbers_per_cm": [4368, 303, 215, 171, 145, 108]}, "positions_Å": "N55 8.32 -2.42 13.16; N97 11.68 -5.93 13.95; H98 11.47 -4.96 14.10; Ru106 7.44 -0.43 15.15; O109 8.13 -2.11 14.52; H111 9.34 -4.87 15.49; H112 9.03 -4.22 15.68"}, "notes_on_the_binding": ["HSE06-D3(BJ)'s values are less sure, since the program warned of the surface alone and the bound molecule (dispersion reference change)."], "reactions": [{"sort": "addition of its H–H to the fragment's oxygen", "equation": "RuO₂(μ-O)₂* + H₂ → (RuO₂(μ-O)₂·H₂)*, with its H–H bond parted", "reacting_bonds": {"where_the_path's_search_began": "with its H going to an oxo ligand, and the H to an O atom bonded to one Ru", "bonds_to_form": ["H111–O108", "H112–O107"], "bonds_to_break": ["H111–H112"]}, "outcome": "One saddle was found on the path.", "values": [{"quantity": "barrier, from the bound molecule to the highest saddle", "eV": {"r²SCAN+rVV10": 0.73, "HSE06-D3(BJ)": 0.82, "optB88-vdW": 0.62, "rev-vdW-DF2": 0.54}, "agreement": "The slab's 4 methods with dispersion span 0.28 eV, or 38% of r²SCAN+rVV10's value."}, {"quantity": "energy of the highest saddle, from the reactants apart", "eV": {"r²SCAN+rVV10": 0.64, "HSE06-D3(BJ)": 0.72, "optB88-vdW": 0.5, "rev-vdW-DF2": 0.45}, "agreement": "The slab's 4 methods with dispersion agree on the sign, and span 0.27 eV, or 42% of r²SCAN+rVV10's value."}, {"quantity": "reaction energy with all the products on the surface, from the reactants apart", "eV": {"r²SCAN+rVV10": -2.18, "HSE06-D3(BJ)": -2.78, "optB88-vdW": -1.95, "rev-vdW-DF2": -2.0}, "agreement": "The slab's 4 methods with dispersion agree on the sign, and span 0.83 eV, or 38% of r²SCAN+rVV10's value."}], "notes": ["HSE06-D3(BJ)'s values are less sure, since the program warned of the surface before the step and the path's start (dispersion reference change)."], "states": [{"state": "the path's start", "is": "a minimum", "energy_eV": -0.04, "lengths_Å": {"H111–O108": 3.35, "H112–O107": 2.6, "H111–H112": 0.74}, "bonded_neighbours_Å": {"O107": "Ru106 1.73", "O108": "Ru106 1.71", "H111": "H112 0.74", "H112": "H111 0.74"}, "bader_charges_e": {"O107": -0.62, "O108": -0.75, "H111": -0.02, "H112": 0.02, "sum over the atoms from the gas": 0.0}, "moments_muB": {"cell": -2.0, "Ru106": -1.03, "O107": -0.62, "O108": -0.22}, "gap_eV": {"r²SCAN+rVV10": 1.37, "HSE06-D3(BJ)": 2.39}, "dipole_e_Å": -0.35}, {"state": "the saddle", "is": "a saddle", "energy_eV": 0.64, "lengths_Å": {"H111–O108": 1.93, "H112–O107": 1.44, "H111–H112": 0.83}, "angles_deg": {"H112–H111–O108": 103, "H111–H112–O107": 142}, "imaginary_wavenumber_per_cm": 838, "bonded_neighbours_Å": {"O107": "Ru106 1.81", "O108": "Ru106 1.70", "H111": "H112 0.83", "H112": "H111 0.83"}, "bader_charges_e": {"O107": -0.72, "O108": -0.71, "H111": -0.03, "H112": 0.17, "sum over the atoms from the gas": 0.14}, "gap_eV": {"r²SCAN+rVV10": 0.95, "HSE06-D3(BJ)": 2.32}, "dipole_e_Å": -0.45}, {"state": "the path's end", "is": "a minimum", "energy_eV": -2.18, "lengths_Å": {"H111–O108": 0.99, "H112–O107": 0.96, "H111–H112": 2.51}, "bonded_neighbours_Å": {"O107": "H112 0.96, Ru106 1.99", "O108": "H111 0.99, Ru106 1.85", "H111": "O108 0.99", "H112": "O107 0.96"}, "bader_charges_e": {"O107": -1.09, "O108": -1.01, "H111": 0.59, "H112": 0.53, "sum over the atoms from the gas": 1.12}, "gap_eV": {"r²SCAN+rVV10": 1.72, "HSE06-D3(BJ)": 3.25}, "dipole_e_Å": -0.21}], "vibrations_at_its_top": {"method": "r²SCAN+rVV10, harmonic, with imaginary wavenumbers written as negative", "moving_atoms": "H2O2", "zero_point_energy_less_the_reactants_eV": 0.08, "wavenumbers_per_cm": [2982, 946, 827, 822, 738, 524, 503, 359, 190, 151, 111, -823]}, "positions_Å": {"the saddle": "Ru106 7.50 -0.36 15.02; O107 7.23 -0.99 16.69; O108 8.72 0.74 15.47; H111 8.80 0.32 17.36; H112 8.21 -0.25 17.44", "the path's end": "Ru106 7.50 -0.36 14.98; O107 7.47 -0.80 16.93; O108 8.71 0.89 15.60; H111 8.68 0.64 16.56; H112 7.86 -1.68 17.06"}}, {"sort": "transfer of its hydrogen to the fragment's O", "equation": "RuO₂(μ-O)₂* + H₂ → RuHO(OH)(μ-O)₂*", "reacting_bonds": {"where_the_path's_search_began": "at the grafted Ru, with the molecule's hydrogen going straight to the O", "bonds_to_form": ["H112–O107", "Ru106–H111"], "bonds_to_break": ["H111–H112"]}, "outcome": "Two saddles were found on the path. The product has a lower form, which DFT relaxed from another start, and the way to it wasn't calculated. The reaction energy is that form's.", "values": [{"quantity": "barrier, from the bound molecule to the highest saddle", "eV": {"r²SCAN+rVV10": 0.85, "HSE06-D3(BJ)": 0.77, "optB88-vdW": 1.1, "rev-vdW-DF2": 1.05}, "agreement": "The slab's 4 methods with dispersion span 0.33 eV, or 39% of r²SCAN+rVV10's value."}, {"quantity": "energy of the highest saddle, from the reactants apart", "eV": {"r²SCAN+rVV10": 0.76, "HSE06-D3(BJ)": 0.67, "optB88-vdW": 0.99, "rev-vdW-DF2": 0.97}, "agreement": "The slab's 4 methods with dispersion agree on the sign, and span 0.32 eV, or 42% of r²SCAN+rVV10's value."}, {"quantity": "reaction energy with all the products on the surface, from the reactants apart", "eV": {"r²SCAN+rVV10": -0.39, "HSE06-D3(BJ)": -0.38, "optB88-vdW": -0.41, "rev-vdW-DF2": -0.45}, "agreement": "The slab's 4 methods with dispersion agree on the sign, and span 0.07 eV, or 18% of r²SCAN+rVV10's value."}], "notes": ["Where two minima follow each other on the path, the saddle between them wasn't located. They can differ in conformation or in bonding.", "HSE06-D3(BJ)'s values are less sure, since the program warned of the surface before the step and the path's start (dispersion reference change).", "optB88-vdW's values are less sure, since the program warned of saddle 2 (changed order).", "rev-vdW-DF2's values are less sure, since the program warned of saddle 2 (changed order)."], "states": [{"state": "saddle 2", "is": "a saddle", "energy_eV": 0.76, "lengths_Å": {"H112–O107": 0.97, "Ru106–H111": 2.33, "H111–H112": 2.17}, "angles_deg": {"H111–H112–O107": 101, "H112–H111–Ru106": 65}, "imaginary_wavenumber_per_cm": 399, "bonded_neighbours_Å": {"Ru106": "O108 1.71, O109 1.90, O107 1.92, O110 1.94, N68 2.25", "O107": "H112 0.97, Ru106 1.92", "H111": "none", "H112": "O107 0.97"}, "bader_charges_e": {"Ru106": 1.87, "O107": -0.99, "H111": -0.03, "H112": 0.54, "sum over the atoms from the gas": 0.52}, "moments_muB": {"cell": -2.0, "H111": -0.69, "Ru106": -0.65, "O108": -0.38}, "gap_eV": {"r²SCAN+rVV10": 1.52, "HSE06-D3(BJ)": 2.72}, "dipole_e_Å": -0.24}, {"state": "the settled product", "bonded_neighbours_Å": {"Ru106": "H111 1.56, O108 1.69, O109 1.91, O110 1.97, O107 1.98, N68 2.35", "O107": "H112 0.97, Ru106 1.98", "H111": "Ru106 1.56", "H112": "O107 0.97"}, "bader_charges_e": {"Ru106": 1.82, "O107": -1.01, "H111": -0.03, "H112": 0.57}, "gap_eV": {"r²SCAN+rVV10": 0.83, "HSE06-D3(BJ)": 1.72}, "dipole_e_Å": -0.02}]}], "rates": {"about": "Rates are by transition-state theory, from each named method's energies on r²SCAN+rVV10's structures, with a value for each temperature. The spread is the range of the methods' logarithms. rev-vdW-DF2 and optB88-vdW are close kin, so their agreement shows little. Gases are ideal, with their translation, rigid rotation, symmetry number and spin. Calculated vibrations are r²SCAN+rVV10's harmonic ones, of the whole molecule and of the surface's light atoms that it engages. A small imaginary one counts as real, and any under 50 cm⁻¹ is raised to that. Estimated vibrations come from a rule of ours, which turns a gas's rigid motions into soft vibrations and is fitted to calculated ones, so their prefactors are only typical ones. On 919 calculated states, most of them outside that fit, it misses the free energy's thermal part by 12% on average (about 13-fold in a rate at 280 °C), and by far more with bulky ligands, so it's shifted to match a like calculated state where there is one. Where H₂ meets a precursor's fragment, the estimate for a top or an added product is instead the median of the like calculated ones, which misses those by 7% on average. Every site is taken to cover 0.2 nm², to match the calculated one, to ignore its neighbours and to trap each molecule that strikes it while it's empty. Desorption follows from that by detailed balance. “At once” marks a constant over kT/h, about 10¹³ s⁻¹, where this theory fails and no spread is given. A reaction's rate is how fast an unreacted site is converted for good, if that were its only reaction. A product can fall back until its by-product leaves, or until a further step uses it up, which is assumed to take a second. Only the time that a site spends unreacted is counted, so a rate can exceed that step's. The rate includes the wait for a molecule, so it can't exceed the collisions, and methods that all reach that limit may still differ on the barrier. Tunnelling, other conformers and a weakly bound molecule's free gliding are left out, so the spread isn't the whole error. These are single steps on an ideal face, and not rates of growth.", "celsius": [150, 250, 350, 450], "gas_pressure_Pa": 10, "log10_collisions_with_a_site_per_second": [5.3, 5.2, 5.2, 5.1], "the_whole_molecule": {"vibrations": "calculated", "entropy_of_adsorption_J_per_mol_K_at_250_C_and_1_bar": -75, "desorption": {"log10_prefactor_per_second_at_250_C": 12.9, "arrhenius_activation_energy_eV_at_250_C": {"optB88-vdW": 0.02, "HSE06-D3(BJ)": 0.01}, "log10_rate_constant_per_second": {"r²SCAN+rVV10": [12.9, 12.9, 12.9, 12.9], "rev-vdW-DF2": ["at once", 13.0, 13.0, 12.9], "optB88-vdW": [12.7, 12.7, 12.7, 12.7], "HSE06-D3(BJ)": [12.8, 12.8, 12.8, 12.8], "spread": [null, 0.3, 0.3, 0.2]}}, "log10_share_of_sites_taken_if_it_did_not_react": {"r²SCAN+rVV10": [-7.6, -7.7, -7.7, -7.7], "rev-vdW-DF2": [-7.7, -7.8, -7.8, -7.8], "optB88-vdW": [-7.4, -7.5, -7.6, -7.6], "HSE06-D3(BJ)": [-7.5, -7.6, -7.6, -7.7], "spread": [0.3, 0.3, 0.2, 0.2]}}, "reactions": [{"equation": "RuO₂(μ-O)₂* + H₂ → (RuO₂(μ-O)₂·H₂)*, with its H–H bond parted", "vibrations": "calculated", "over_its_transition_state_from_the_bound_molecule": {"log10_prefactor_per_second_at_250_C": 10.3, "arrhenius_activation_energy_eV_at_250_C": {"r²SCAN+rVV10": 0.69, "rev-vdW-DF2": 0.5, "optB88-vdW": 0.58, "HSE06-D3(BJ)": 0.79}, "log10_rate_constant_per_second": {"r²SCAN+rVV10": [2.1, 3.7, 4.7, 5.5], "rev-vdW-DF2": [4.4, 5.5, 6.3, 6.8], "optB88-vdW": [3.4, 4.7, 5.6, 6.2], "HSE06-D3(BJ)": [0.9, 2.7, 3.9, 4.8], "spread": [3.5, 2.8, 2.4, 2.0]}}, "log10_reverse_rate_constant_per_second": {"r²SCAN+rVV10": [-17.8, -11.9, -7.8, -4.9], "rev-vdW-DF2": [-13.5, -8.4, -5.0, -2.4], "optB88-vdW": [-13.5, -8.4, -4.9, -2.4], "HSE06-D3(BJ)": [-26.0, -18.5, -13.4, -9.7], "spread": [12.5, 10.1, 8.5, 7.3]}, "log10_chance_that_a_colliding_molecule_reacts_before_it_leaves": {"r²SCAN+rVV10": [-10.8, -9.3, -8.2, -7.4], "rev-vdW-DF2": [-8.6, -7.5, -6.7, -6.1], "optB88-vdW": [-9.3, -8.0, -7.1, -6.5], "HSE06-D3(BJ)": [-11.9, -10.1, -8.9, -8.0], "spread": [3.3, 2.6, 2.2, 1.9]}, "log10_rate_per_site_per_second_if_it_were_the_only_reaction": {"r²SCAN+rVV10": [-5.6, -4.1, -3.0, -2.3], "rev-vdW-DF2": [-3.4, -2.3, -1.5, -1.0], "optB88-vdW": [-4.0, -2.8, -1.9, -1.3], "HSE06-D3(BJ)": [-6.6, -4.9, -3.7, -2.9], "spread": [3.2, 2.6, 2.2, 1.9]}}, {"equation": "RuO₂(μ-O)₂* + H₂ → RuHO(OH)(μ-O)₂*", "note": "By r²SCAN+rVV10 at 150 °C its product mostly falls back, so its rate rests on the assumed further step, and would be higher if that is quicker.", "vibrations": "calculated and estimated", "over_its_transition_state_from_the_bound_molecule": {"log10_prefactor_per_second_at_250_C": 10.4, "log10_rate_constant_per_second": {"r²SCAN+rVV10": [0.6, 2.5, 3.7, 4.7], "rev-vdW-DF2": [-1.8, 0.6, 2.1, 3.3], "optB88-vdW": [-2.4, 0.1, 1.7, 2.9], "HSE06-D3(BJ)": [1.6, 3.3, 4.4, 5.2], "spread": [4.0, 3.2, 2.7, 2.3]}}, "log10_rate_per_site_per_second_if_it_were_the_only_reaction": {"r²SCAN+rVV10": [-8.9, -9.3, -9.7, -9.9], "rev-vdW-DF2": [-9.5, -8.8, -9.2, -9.5], "optB88-vdW": [-9.8, -9.2, -9.6, -9.8], "HSE06-D3(BJ)": [-9.1, -9.5, -9.8, -10.0], "spread": [0.9, 0.7, 0.6, 0.5]}}]}, "run_times": ["r²SCAN+rVV10 relaxation, with the learned potential PET-MAD choosing the steps, 11 runs (110 to 112 atoms): 86 to 1,105 s each on 16 vCPUs (AMD EPYC, Intel Xeon).", "r²SCAN+rVV10 single point, with a search for lower electronic states, 19 runs (110 to 112 atoms): 80 to 354 s each on 16 vCPUs (AMD EPYC, Intel Xeon).", "r²SCAN+rVV10 relaxation of a molecule in the DFT code, with the learned potential PET-MAD choosing the steps (2 atoms): 13 s on 8 vCPUs (AMD EPYC).", "r²SCAN+rVV10 single point of a molecule in the DFT code, with a search for lower electronic states (2 atoms): 18 s on 8 vCPUs (AMD EPYC).", "search for the step's paths with the learned potential PET-MAD and D3(BJ), 2 runs (112 atoms): 2,773 to 2,805 s each on 32 vCPUs (AMD EPYC).", "first guesses at the step's saddles with the learned potential PET-MAD and D3(BJ), 2 runs (112 atoms): 460 to 591 s each on 16 vCPUs (AMD EPYC).", "searches for saddles and their ends with a learned potential, and not DFT, 6 runs (112 atoms): 5 to 244 s each on one shared H100.", "turning groups about their bonds, with no energies, 2 runs: 4 to 5 s each on 4 vCPUs (AMD EPYC).", "checks of the proposed structures with the learned potential PET-MAD and D3(BJ), 2 runs (112 atoms): 353 to 532 s each on 8 vCPUs (AMD EPYC).", "r²SCAN+rVV10 search for saddles and their ends in the DFT code, with the learned potential PET-MAD choosing the steps, 2 runs (112 atoms): 2,065 to 20,554 s each on 32 vCPUs (Intel Xeon).", "anneals by molecular dynamics, and relaxations with a learned potential, and not DFT, 2 runs (112 atoms): 39 to 76 s each on one shared H100.", "rev-vdW-DF2 single point, with a search for lower electronic states, 3 runs (110 to 112 atoms): 67 to 102 s each on 16 vCPUs (AMD EPYC, Intel Xeon).", "optB88-vdW single point, with a search for lower electronic states, 3 runs (110 to 112 atoms): 48 to 110 s each on 16 vCPUs (AMD EPYC, Intel Xeon).", "HSE06-D3(BJ) single point, with a search for lower electronic states, 2 runs (112 atoms): 236 to 269 s each on 16 vCPUs (Intel Xeon).", "rev-vdW-DF2 single point of a molecule in the DFT code, with a search for lower electronic states (2 atoms): 10 s on 8 vCPUs (AMD EPYC).", "optB88-vdW single point of a molecule in the DFT code, with a search for lower electronic states (2 atoms): 10 s on 8 vCPUs (AMD EPYC).", "HSE06-D3(BJ) single point of a molecule in the DFT code, with a search for lower electronic states (2 atoms): 9 s on 8 vCPUs (AMD EPYC).", "HSE06-D3(BJ) single point, with a search for lower electronic states (110 atoms): 20 s on one H100.", "rev-vdW-DF2 single points on 4 structures in the DFT code, with a search for lower electronic states (112 atoms): 393 s on 16 vCPUs (AMD EPYC).", "optB88-vdW single points on 4 structures in the DFT code, with a search for lower electronic states (112 atoms): 370 s on 16 vCPUs (AMD EPYC).", "HSE06-D3(BJ) single points on 4 structures in the DFT code, with a search for lower electronic states (112 atoms): 1,492 s on 16 vCPUs (Intel Xeon).", "rev-vdW-DF2 single points on 3 structures in the DFT code, with a search for lower electronic states (112 atoms): 227 s on 16 vCPUs (AMD EPYC).", "optB88-vdW single points on 3 structures in the DFT code, with a search for lower electronic states (112 atoms): 270 s on 16 vCPUs (AMD EPYC).", "HSE06-D3(BJ) single points on 3 structures in the DFT code, with a search for lower electronic states (112 atoms): 1,476 s on 16 vCPUs (AMD EPYC).", "r²SCAN+rVV10 force constants by finite differences in the DFT code, 6 runs (110 to 112 atoms): 191 to 728 s each on 16 vCPUs (AMD EPYC, Intel Xeon).", "r²SCAN+rVV10 force constants by finite differences in the DFT code (2 atoms): 25 s on 8 vCPUs (AMD EPYC)."]}